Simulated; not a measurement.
{"formula": "MnIn2SnO6", "space_group": "R-3", "property": "effective masses", "method": {"name": "r²SCAN+U without spin–orbit coupling or phonons, as the bare bands' conductivity masses, averaged over each edge's carriers at 300 K", "program": "The DFT code and BoltzTraP2 26.3.1"}, "notes": ["A carrier's mass is the harmonic mean over directions.", "The distance to the next band is the least at one k-point, among the states within 0.1 eV of the edge.", "The moments are held in their order, which a real crystal may have lost at 300 K. Another order, even of nearly the same energy, can halve or double a heavy mass.", "These masses can depend strongly on the U, and with the same U two codes differed by a quarter in one of our tests. Real carriers in such a crystal may hop as small polarons, which are left out.", "The remaining notes are on the crystal's structure and ground state.", "In our tests on oxides of divalent Mn or Ni, the gap in r²SCAN with a U was mostly too narrow, by up to 1.8 eV.", "r²SCAN+U can choose the wrong magnetic order, or give one to a crystal that really has none."], "caution": "Some of these results are doubtful; see the notes after them.", "structure": {"cell": {"a": 5.496, "c": 14.967}, "sites": [["Mn", "3a", 0, 0, 0], ["In", "6c", 0, 0, 0.2014], ["Sn", "3b", 0, 0, 0.5], ["O", "18f", 0.0109, 0.3753, 0.7613]], "relaxed_in": "r²SCAN+U (U = 1.7 eV on Mn)", "starting_structure": "a calculated one from the Open Quantum Materials Database"}, "values": {"electron_mass_mₑ": 0.28, "electron_masses_by_direction_mₑ": {"in the ab plane": 0.25, "along c": 0.33}, "electron_density_of_states_mass_mₑ": 0.27, "effective_density_of_conduction_states_at_300_K_per_cm3": 3.6e+18, "distance_to_the_next_conduction_band_of_its_spin_eV": 1.59, "hole_mass_mₑ": 12, "hole_masses_by_direction_mₑ": {"in the ab plane": 9.0, "along c": 43}, "hole_density_of_states_mass_mₑ": 14, "effective_density_of_valence_states_at_300_K_per_cm3": 1.3e+21, "distance_to_the_next_valence_band_of_its_spin_eV": 0.0}, "ground_state": {"method": "r²SCAN+U", "program": "dft", "energy_above_hull_meV_per_atom": 89, "magnetic_order": "antiferromagnetic"}, "notes_on_the_results": {"notes": ["Two bands of one spin meet at the valence top, to within 5 meV.", "The gap of these bands, 0.90 eV, is well under HSE06's, 1.79, so a light band's mass is probably too light.", "The magnetic cell is twice as large as the crystal's primitive cell. That folds the bands, so the next band can be the same one, brought from another wavevector."], "on_the_method": {"known_error": "We have no test on magnets or on bands as narrow as its holes', whose masses depend strongly on the functional and the U, and whose real carriers often hop as small polarons."}}, "run_times": {"this_property": ["r²SCAN+U single point with band energies, 6 runs (20 atoms, 196 k-points, spin-polarised): from 15 s (bands at 42 k-points) to 65 s (bands at 320 k-points) on 16 vCPUs (AMD EPYC), summing to 3.1 min.", "BoltzTraP2, band interpolation and Boltzmann transport (20 atoms, 6 bands, 249 irreducible k-points): 16 s on 4 vCPUs (AMD EPYC).", "Together these used 51 vCPU-minutes."]}}